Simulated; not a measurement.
{"series": "Si3H8* → SiH3SiH2SiH2* + H* on C54-TiSi₂(111)", "what_changes": "the layer that covers the face", "about": "These values are gathered from the members' own records, and the series may have further members that aren't given here. A pair of members is compared in the methods that have both. The methods disagree on it if two put it in opposite orders, each by more than any stated margin, and it's otherwise too close to tell if one is within that margin. Signs are counted likewise. A percentage is null where the mean size is within the margin. Agreement between methods doesn't show that they're right.", "quantities": [{"quantity": "the top above the free molecule, in eV", "methods_and_checks": ["Plane-wave PAW DFT. rev-vdW-DF2 made the structures and vibrations, from starts that learned potentials proposed, and r²SCAN+rVV10, optB88-vdW and RPBE are single points on those structures. optB88-vdW is close kin to rev-vdW-DF2, so their agreement shows little. RPBE has no dispersion, so it binds large fragments too weakly, to the slab and to each other. A star marks what is adsorbed. Energies are electronic, with no zero-point energy unless they say so. PET-MAD ran with D3 dispersion. A covered cell keeps its whole layer, and no barrier to getting through that is counted. Against 15 barriers of small molecules on Ru, Rh, Ir and NiAl, derived from measurements (three are those of functionals that match molecular beams, one of them RPBE), the mean absolute error was 0.41 eV (46% of the mean size) in rev-vdW-DF2, 0.50 (55%) in r²SCAN+rVV10, 0.35 (39%) in optB88-vdW and 0.16 (18%) in RPBE. On average rev-vdW-DF2 put the 7 from the gas 0.56 eV (77%) too low, the 5 splittings on the surface 0.29 eV (31%) too low and the 3 recombinations 0.28 eV (22%) too high. In rev-vdW-DF2, 29 differences between them of over 0.2 eV (0.87 on average) were 58% off, and 86% had the right sign. So rev-vdW-DF2 missed our pass mark (0.2 eV and 25%, with differences under 50% off and 85% right in sign). RPBE met it. Trends between faces are barely tested. No measured case had a halogen, a precursor or a large ligand, or was on Mo or a silicide. That check is of clean faces. Among spectators only two values were checked, water's binding among O on Ru and CO's barrier to burning among O on Rh (with 0.44 of a layer, against the measured 0.5), and the mean absolute error was 0.18 eV (20% of the mean size) in rev-vdW-DF2, 0.33 (37%) in r²SCAN+rVV10, 0.18 (21%) in optB88-vdW and 0.27 (30%) in RPBE. These are too few for a pass."], "members": [{"member": "none", "rev-vdW-DF2": -0.63, "r²SCAN+rVV10": -0.65, "optB88-vdW": -0.43, "RPBE": 0.55}, {"member": "C6H6*, 3 in the cell, or 1.7 a nm² (C6H6 is benzene, C6H6)", "note": "The saddle's mode hardly changes the reacting Si–H distance, so it's mainly another motion, such as a turn, a slide or an approach to the slab. Its own record lists doubts.", "rev-vdW-DF2": -0.97, "r²SCAN+rVV10": -0.93, "optB88-vdW": -0.89, "RPBE": 0.41}, {"member": "N(CH3)2*, 5 in the cell, or 3.7 a nm²", "note": "Its own record lists doubts. ", "rev-vdW-DF2": 0.46, "r²SCAN+rVV10": 0.62, "optB88-vdW": 0.58, "RPBE": 2.07}, {"member": "(Cp)*, 7 in the cell, or 3.9 a nm² (Cp is cyclopentadienyl, C5H5)", "note": "Its own record lists doubts. ", "rev-vdW-DF2": 1.25, "r²SCAN+rVV10": 1.35, "optB88-vdW": 1.16, "RPBE": 3.03}, {"member": "CH3CH(CH3)O*, 6 in the cell, or 4.4 a nm²", "note": "Its own record lists doubts. ", "r²SCAN+rVV10": 1.53, "optB88-vdW": 1.77, "RPBE": 3.56}, {"member": "I*, 8 in the cell, or 5.9 a nm²", "note": "Its own record lists doubts. ", "rev-vdW-DF2": 0.14, "r²SCAN+rVV10": 0.2, "optB88-vdW": 0.1, "RPBE": 1.56}, {"member": "Br*, 12 in the cell, or 8.8 a nm²", "note": "Its own record lists doubts. ", "r²SCAN+rVV10": 1.24, "optB88-vdW": 1.15, "RPBE": 2.53}, {"member": "Si*, 12 in the cell, or 8.8 a nm²", "note": "Its own record lists doubts.", "rev-vdW-DF2": 0.31, "r²SCAN+rVV10": 0.35, "optB88-vdW": 0.28, "RPBE": 1.28}, {"member": "Cl*, 14 in the cell, or 10.3 a nm²", "note": "Its own record lists doubts. ", "r²SCAN+rVV10": 1.14, "optB88-vdW": 0.99, "RPBE": 2.35}, {"member": "F*, 21 in the cell, or 15.4 a nm²", "note": "Its own record lists doubts. ", "rev-vdW-DF2": 1.12, "r²SCAN+rVV10": 1.15, "optB88-vdW": 1.02, "RPBE": 2.42}]}]}